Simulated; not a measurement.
{"formula": "Mn2SeBr2", "space_group": "R-3m", "property": "refractive index and optical absorption", "method": {"name": "r²SCAN+rVV10 by independent particles, moved to HSE06's gap, without excitons, local fields, phonons or spin–orbit coupling", "program": "dft", "known_error": "We have no test on magnets, and in our tests on 54 other crystals with direct gaps over 1.2 eV, it missed the refractive index measured below the gap by 3% on average."}, "notes": ["In a magnet one shift for all transitions is crude, and those within an ion's own shell, which colour many such crystals, are missing. Local fields would lower the index and the absorption most for light polarised perpendicular to its layers. In our tests on four layered semiconductors, that index less the one within the layers was 0.2 to 0.6 too high, so a large birefringence may be half the real one, and a small one many times too small or of the wrong sign.", "The onsets share the error of HSE06's gap. We have no test on such magnets, and in our tests on 44 magnetic insulators of 3d metals HSE06 missed the measured gap by 0.7 eV on average.", "Coordinates of k are in the reciprocal axes of the conventional cell.", "The remaining notes are on the crystal's structure and ground state.", "Without a U, the gap in r²SCAN+rVV10 of a compound with moments on an open d shell can be several times too narrow.", "r²SCAN+rVV10 can choose the wrong magnetic order, or give one to a crystal that really has none."], "structure": {"cell": {"a": 3.827, "c": 28.019}, "sites": [["Mn", "6c", 0, 0, 0.3891], ["Se", "3a", 0, 0, 0], ["Br", "6c", 0, 0, 0.2237]], "relaxed_in": "r²SCAN+rVV10", "starting_structure": "a calculated one from the Alexandria database"}, "values": {"refractive_index_at_long_wavelengths": 2.23, "electronic_permittivity": 4.96, "refractive_index_at_589_nm": 2.32, "refractive_index_at_589_nm_by_polarisation": {"across c": 2.35, "along c": 2.26}, "birefringence_at_long_wavelengths": 0.069, "birefringence_at_589_nm": 0.092, "abbe_number": 18, "onset_of_direct_absorption_at_1_per_μm_eV": 3.87, "onset_above_band_gap_eV": 0.53, "onset_of_direct_absorption_at_10_per_μm_eV": 3.9, "direct_absorption_at_589_nm_per_μm": 0, "efficiency_of_an_ideal_solar_cell_0.5_μm_thick_by_direct_absorption_percent": 0.1}, "measured": ["Measured on Mn2SeBr2 (high-temperature phase): refractive index 1.68 (at 589 nm, brownish form after heating to 100 C).", "Measured on Mn2SeBr2 (phase not stated): refractive index 1.64 (mean index, yellow-grey form)."], "ground_state": {"method": "r²SCAN+rVV10", "program": "dft", "energy_above_hull_meV_per_atom": 14, "magnetic_order": "antiferromagnetic"}, "notes_on_the_results": {"notes": ["Every transition is moved up by 1.29 eV, which makes the least direct gap 3.87 eV, as in HSE06. The band gap in HSE06 is 3.34 eV, and without phonons nothing is absorbed between the two.", "The transition across r²SCAN+rVV10's least direct gap, at the zone-boundary point k = (0.5, 0, 0.5), is weak: its Kane energy 2|p|²/m is 0.43 eV, as a mean over polarisations (0.65 across c and 0.00 along c). The first transition at that point whose mean Kane energy is 1 eV or more lies 2.02 eV higher. But absorption is strong just above that gap, so the transition across the least direct gap doesn't describe the edge.", "The polarisations' onsets lie close together: their spread, from where one reaches 1 per μm to where all do, is 0.06 eV.", "Up to 11 eV, the mean ε₂, smoothed by 0.1 eV, has 5 peaks, of which the lowest in energy and the most prominent are 3.5 at 4.1 eV, 7.6 at 5.2 eV, 5.9 at 6.2 eV and 7.1 at 7.5 eV."]}, "run_times": {"this_property": ["HSE06 single point with band energies (5 atoms, 100 k-points, bands at 3 k-points, spin-polarised): 35 s on 16 vCPUs (Intel Xeon).", "r²SCAN+rVV10 single point with independent-particle optics (5 atoms, 432 k-points, 63 bands, k·p interpolation between the k-points, spin-polarised): 89 s on 4 vCPUs (Intel Xeon).", "r²SCAN+rVV10 single point with independent-particle optics (5 atoms, 432 k-points, 1 k-point for the optics, 21 empty bands, spin-polarised): 65 s on 4 vCPUs (Intel Xeon).", "Together these used 20 vCPU-minutes."]}}